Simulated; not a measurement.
{"material": "amorphous Zr₄₅Sr₃₃Al₁₇La₅ oxynitride with 38% N", "nominal_atomic_percent": {"Al": 7.36, "La": 2.16, "N": 21.56, "O": 35.17, "Sr": 14.28, "Zr": 19.47}, "how_its_cells_were_made": "The learned potential PET-MAD-S 1.6 cooled 6 melts of about 98 atoms (starting temperature 3700 to 4400 K) at 81 to 96 K/ps, with its pressure corrected to DFT's, to 45% of their starting temperature, and then to 300 K in a few ps. VASP, in r²SCAN+rVV10 without spin, then relaxed each glass's atoms and volume at 0 K. Springs kept the hot anions from pairing. So fast a quench leaves more disorder than a real glass has, and the composition may really crystallise or unmix.", "cell": "Number 6 of 6. One cell's values scatter about the glass's.", "atoms_in_the_cell": {"Al": 7, "La": 2, "N": 21, "O": 34, "Sr": 14, "Zr": 19}, "structure": {"method": "A learned potential's quench, last relaxed in r²SCAN+rVV10 by our DFT code.", "cubic_cell_side_angstrom": 11.445, "positions_angstrom": {"Al": [[4.12, 11.1, 10.92], [5.19, 10.07, 8.05], [1.11, 7.22, 0.97], [4.29, 1.27, 4.02], [10.62, 9.52, 0.8], [7.47, 8.79, 0.57], [7.14, 6.87, 4.29]], "La": [[6.47, 2.06, 7.12], [0.25, 4.18, 11.34]], "N": [[6.13, 0.9, 4.47], [2.8, 0.45, 4.65], [7.86, 3.93, 7.84], [10.31, 2.75, 1.06], [9.21, 8.33, 0.92], [2.07, 4.48, 8.69], [0.61, 10.45, 6.1], [8.26, 5.06, 0.56], [8.47, 10.78, 5.34], [8.26, 0.98, 2.12], [10.32, 11.33, 8.33], [6.59, 11.12, 7.54], [7.65, 6.11, 5.89], [11.26, 6.05, 1.56], [3.9, 3.09, 3.93], [7.7, 6.51, 8.95], [6.04, 5.88, 3.13], [6.06, 3.23, 1.62], [1.37, 10.48, 9.43], [10.43, 1.07, 4.09], [9.0, 2.09, 6.19]], "O": [[5.85, 3.99, 5.9], [1.73, 1.84, 7.13], [10.69, 4.64, 5.94], [5.86, 5.03, 10.29], [1.18, 1.36, 2.13], [5.82, 0.22, 11.32], [3.32, 9.82, 0.42], [6.79, 9.81, 1.85], [8.83, 7.07, 3.6], [10.41, 8.05, 7.84], [7.9, 2.55, 10.53], [5.83, 8.41, 7.93], [4.08, 5.74, 0.77], [8.04, 3.52, 3.92], [7.39, 9.15, 10.28], [1.98, 7.84, 2.36], [10.23, 4.9, 9.61], [3.13, 3.68, 10.85], [4.08, 7.54, 10.04], [3.32, 1.18, 10.7], [4.34, 0.52, 2.36], [11.04, 10.2, 2.34], [2.12, 6.17, 5.72], [4.42, 2.46, 8.23], [1.82, 8.13, 8.27], [6.63, 8.58, 4.74], [0.55, 2.23, 9.86], [4.15, 10.16, 6.59], [10.22, 11.06, 0.01], [4.56, 5.79, 7.99], [1.8, 6.6, 10.87], [4.18, 10.16, 9.44], [6.38, 7.42, 0.47], [0.5, 8.66, 0.02]], "Sr": [[3.66, 7.7, 6.74], [0.57, 6.08, 7.58], [9.88, 7.38, 10.03], [1.17, 2.35, 4.41], [0.64, 6.69, 4.04], [4.37, 7.87, 1.89], [2.07, 10.53, 2.58], [3.41, 4.16, 6.41], [8.18, 8.34, 7.06], [5.42, 2.57, 10.51], [3.25, 2.57, 1.48], [8.01, 11.42, 9.8], [10.76, 3.01, 7.93], [8.88, 9.5, 3.32]], "Zr": [[3.46, 5.5, 10.0], [6.43, 10.53, 5.53], [8.29, 2.94, 1.07], [5.79, 3.88, 3.75], [2.53, 2.53, 9.12], [8.17, 4.65, 9.8], [2.42, 8.8, 10.18], [6.28, 0.32, 1.84], [9.3, 6.4, 1.75], [6.12, 7.52, 9.78], [2.43, 11.42, 6.45], [8.33, 1.47, 4.2], [11.43, 0.31, 9.97], [6.0, 5.29, 1.0], [10.65, 0.93, 2.04], [8.78, 4.25, 5.75], [10.12, 0.24, 6.09], [0.28, 9.56, 7.87], [6.51, 5.45, 7.4]]}}, "density": {"method": "The volume that VASP's r²SCAN+rVV10 gave after the learned potential's quench.", "known_error": "It was 4% from the measured density (root mean square) in 45 oxide glasses and dense films.", "g_per_cm3": 4.72}, "thermal_conductivity": {"method": "Calculated by the harmonic theory of Allen and Feldman, in r²SCAN+rVV10 without spin, by our plane-wave PAW DFT code. That relaxed the cell's atoms again at its volume, to 0.003 eV/Å, and found its force constants by perturbation theory, at 500 eV and Γ. They were interpolated to 4×4×4 wavevectors, with the long-ranged forces of the Born charges. A mode's diffusivity sums its couplings to the others by the heat flux, and we gave that sum's delta function a Gaussian's standard deviation of 1.1 meV, which is four spacings of the lower half of the modes. The modes have Bose–Einstein statistics, and the structure is frozen at every temperature. Anharmonicity, the long free paths of sound waves, any electrons' heat and a film's interfaces are left out.", "known_error": "It usually reads low, and it failed its check on films. For about 55 bulk oxide glasses at room temperature, it gave a median 0.8 of the measured value, and 0.65 to 1.1 for eight in ten. About a quarter of those were measured as diffusivities, which we multiplied by our own heat capacities. For 19 oxide and nitride films the median was 0.8 too, but that range was 0.5 to 1.6, and it predicted the changes between one laboratory's films no better than assuming none. In–Zn and In–Ga–Zn oxides read 0.45 to 0.75, and no oxide of Hf or Zr could be checked. Other temperatures are nearly unchecked, and the cold values can be much lower still, as Si₃N₄'s was at 100 K.", "at_300_k_w_per_m_k": 0.721, "along_x_y_and_z_at_300_k_w_per_m_k": [0.713, 0.739, 0.712], "by_temperature_w_per_m_k": {"100 K": 0.397, "150 K": 0.525, "200 K": 0.615, "250 K": 0.677, "300 K": 0.721, "400 K": 0.775, "500 K": 0.805, "600 K": 0.823}}, "dielectric_response": {"method": "Perturbation theory in r²SCAN+rVV10 by our DFT code, on a shifted 2×2×2 mesh, with the ions' part from the harmonic modes at Γ. One soft mode can dominate that part in a cell.", "known_error": "These weren't themselves checked against measurements. In 356 oxide cells both constants were a median 2% above those of a method in VASP, whose static constant erred by about 25% against measured oxides. That one was 1.6 to 1.8 times too high for five of nine films with much La or Zr, and only 0.4 to 0.6 of the four highest measured constants, those of Nb₂O₅, SrTa₂O₆, LaLuO₃ and a bismuth borate.", "electronic_dielectric_constant": 4.63, "static_dielectric_constant": 19.3, "mean_born_charges_e": {"Al": 2.76, "La": 3.95, "N": -2.99, "O": -2.44, "Sr": 2.54, "Zr": 4.37}}, "run_times": ["r²SCAN+rVV10 relaxation, perturbation theory with a field and Allen–Feldman sums in our DFT code (97 atoms): 625 s on 16 vCPUs (AMD EPYC)."]}